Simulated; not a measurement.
{"formula": "La2W2O9", "space_group": "P-1", "property": "surface energy and band edges", "of": {"face": "(0 1 0)", "termination": "W, with 2 O at 0.21 Å beneath it as cut"}, "method": {"name": "r²SCAN on a slab, with HSE06 for the band edges that are marked so", "program": "dft", "known_error": "In our tests on ten faces, ionisation energies were on average 0.4 eV off in HSE06 and 0.8 in r²SCAN, and up to 1.1 and 1.7 too low (MgO), and seven faces' affinities 0.3 and 0.4 eV off on average, and up to 0.9 and 1.2; the surface energy is untested."}, "notes": ["The cut breaks 11.7 W–O (1.80 to 2.22 Å) and 7.8 La–O (2.46 to 2.49 Å) bonds per nm², for the two new faces together.", "The slab is bare and stoichiometric. A learned potential (PET-OMat) chose its cut and starting positions, from which r²SCAN relaxed it, with its middle held. A reconstruction may have been missed.", "The values leave out spin–orbit coupling.", "The remaining notes are on the crystal's structure and ground state.", "In a wide-gap oxide of Ti, V, Nb, Ta, Mo or W, the gap in r²SCAN is typically 0 to 15% below the measured edge of absorption, by our tests."], "caution": "Some of these results are doubtful; see the notes after them.", "values": {"surface_energy_J_per_m2": 0.86, "ionisation_energy_eV": 7.54, "electron_affinity_eV": 4.07, "ionisation_energy_hse06_eV": 8.31, "electron_affinity_hse06_eV": 3.8, "gap_at_face_eV": 3.47, "tensile_surface_stress_averaged_over_directions_N_per_m": 0.7, "outer_atoms_move_out_from_slab_middle_A": {"W": -0.28}}, "structure": {"cell": {"a": 7.048, "b": 7.291, "c": 7.305, "alpha": 70.41, "beta": 83.42, "gamma": 84.98}, "sites": [["La", "2i", 0.124, 0.4123, 0.2708], ["La", "2i", 0.3427, 0.8486, 0.7419], ["W", "2i", 0.222, 0.9384, 0.2711], ["W", "2i", 0.3435, 0.3543, 0.7972], ["O", "2i", 0.0091, 0.0956, 0.2287], ["O", "2i", 0.1582, 0.7458, 0.4908], ["O", "2i", 0.1545, 0.3539, 0.6502], ["O", "2i", 0.1818, 0.5282, 0.9039], ["O", "2i", 0.2275, 0.818, 0.0887], ["O", "2i", 0.3127, 0.0899, 0.4167], ["O", "2i", 0.3565, 0.1971, 0.0545], ["O", "2i", 0.4787, 0.4649, 0.2919], ["O", "2i", 0.4873, 0.1543, 0.7233]], "relaxed_in": "r²SCAN", "starting_structure": "a measured one from the Crystallography Open Database", "slab": {"atoms": 78, "thickness_A": 20.6, "surface_cell": {"a": 7.05, "b": 7.3, "gamma": 96.6}}}, "ground_state": {"method": "r²SCAN", "program": "dft", "energy_above_hull_meV_per_atom": 0, "magnetic_order": "none"}, "notes_on_the_results": {"notes": ["Relaxing forms new W–O bonds of 1.82 Å in place of severed ones.", "It moves O atoms by up to 2.5 Å, so the values are of a face that has rearranged, and may no longer end as it was cut.", "Another cut of this face gives 1.03 J/m²."]}, "run_times": {"this_property": ["The learned potential PET-OMat, first guess at the structure, which DFT may not use (26 atoms): 11 s on 4 vCPUs (Intel Xeon).", "The learned potential PET-OMat, screening and relaxations of candidate slabs, 5 runs: from 3.2 min (at most 128 atoms, 1 face) to 19 min (at most 128 atoms, 14 faces) on 16 vCPUs, summing to 35 min.", "r²SCAN relaxation in a fixed cell, 10 runs (9 k-points, cell with vacuum): from 3.0 min (52 atoms, 13 steps) to 12 min (78 atoms, 12 steps) on 16 vCPUs, summing to 68 min.", "r²SCAN single point, 18 runs: from 5 s (26 atoms, 36 k-points) to 72 s (78 atoms, 9 k-points, cell with vacuum) on 16 vCPUs, summing to 8.8 min.", "r²SCAN single point with band energies, 5 runs (78 atoms, 9 k-points, bands at 20 k-points, cell with vacuum): 2.1 to 4.7 min each on 16 vCPUs, summing to 14 min.", "r²SCAN single point with band energies (26 atoms, 3×3×3 k-mesh, bands at 1 k-point): 19 s on 4 vCPUs (AMD EPYC).", "HSE06 single point with band energies (26 atoms, 3×3×3 k-mesh, bands at 1 k-point): 3.2 min on 16 vCPUs (Intel Xeon).", "HSE06 single point, 5 runs (52 atoms, 4 k-points, cell with vacuum): 15 to 30 min each on 16 vCPUs, summing to 1.8 h.", "Together these used 63 vCPU-hours.", "These runs were for 5 cuts of its faces together."]}}